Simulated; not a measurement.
{"formula": "SrEuI4", "space_group": "P2/m", "property": "electric field gradients and quadrupole couplings", "method": {"name": "r²SCAN+rVV10", "program": "dft", "known_error": "In our tests on 74 crystals, none a known magnet or with a U, 83 quadrupole couplings lay typically 10% from the measured ones, but small ones can be far off, and in four salts with nearly degenerate d orbitals Fe's Mössbauer splittings were mostly 1.6 to 3 times too large."}, "notes": ["The gradients are for atoms at rest. Vzz is the tensor's principal value of largest size. A coupling is the size of eQVzz/h, for the isotope's tabulated quadrupole moment Q (Stone, IAEA, INDC(NDS)-0833, 2021). A site's number counts its element's sites in the structure's order.", "Spin–orbit coupling is left out, which can move the gradients at and beside Eu and I. In our tests it moved some heavy elements' by next to nothing, and Bi's in Bi₂Se₃ by over half.", "We haven't compared a gradient at Eu with measurement, so the known error doesn't cover it.", "The gradients are those of the magnetic state, whose order, uneven filling of the orbitals or slight distortion can give a site a gradient or an asymmetry that the structure's symmetry forbids. Where it makes a site's atoms differ, the largest is given. An NQR line leaves out the hyperfine field of that order, which would split it.", "The remaining notes are on the crystal's structure and ground state.", "r²SCAN can make the volume of a compound of divalent Eu 5% too small.", "r²SCAN puts europium's filled 4f states too high, so the real gap may be much wider than r²SCAN's.", "With spin–orbit coupling a gap in r²SCAN+rVV10 is usually too narrow, so it needn't be nearer the real one than the gap without.", "r²SCAN+rVV10 can choose the wrong magnetic order, or give one to a crystal that really has none."], "caution": "The crystal's structure or ground state is in some doubt; see the notes after the results.", "structure": {"cell": {"a": 7.477, "b": 4.708, "c": 8.162, "beta": 111.32}, "sites": [["Sr", "1a", 0, 0, 0], ["Eu", "1f", 0, 0.5, 0.5], ["I", "2m", 0.2582, 0, 0.7497], ["I", "2n", 0.2592, 0.5, 0.2561]], "relaxed_in": "r²SCAN+rVV10", "starting_structure": "a calculated one from the Alexandria database"}, "values": {"sites": {"Sr": {"Vzz_1e21_V_per_m2": 1.08, "asymmetry": 0.08, "isotope": "87Sr", "quadrupole_coupling_size_MHz": 7.98, "highest_NQR_line_MHz": 1.33}, "Eu": {"Vzz_1e21_V_per_m2": 2.06, "asymmetry": 0.02, "isotope": "151Eu", "quadrupole_coupling_size_MHz": 45.0, "highest_NQR_line_MHz": 13.5}, "I1": {"Vzz_1e21_V_per_m2": -2.4, "asymmetry": 0.29, "Vzz_axis": "at 57° to its shortest bond (to Eu)", "isotope": "127I", "quadrupole_coupling_size_MHz": 39.8, "highest_NQR_line_MHz": 11.8}, "I2": {"Vzz_1e21_V_per_m2": -1.96, "asymmetry": 0.41, "Vzz_axis": "at 56° to its shortest bond (to Eu)", "isotope": "127I", "quadrupole_coupling_size_MHz": 32.7, "highest_NQR_line_MHz": 9.51}}}, "ground_state": {"method": "r²SCAN+rVV10", "program": "dft", "energy_above_hull_meV_per_atom": 14, "magnetic_order": "ferromagnetic", "kind_of_order_is_decided_in_this_method": false}, "notes_on_the_results": {"notes": ["By Löwdin's projections, I1's p orbital along the axis of Vzz holds 1.79 electrons, and the two across it 1.77 each on average; I2's p orbital along the axis of Vzz holds 1.79 electrons, and the two across it 1.78 each on average. These counts move charge from anions to cations, so they compare only between sites with like neighbours, and to about 0.03 electron. In our tests an imbalance of under 0.2 electron followed the gradient poorly.", "The remaining notes are on the crystal's structure and ground state.", "The magnetic order is undecided, since the lowest states are too close to rank with confidence.", "The gap depends on the order: in r²SCAN+rVV10 and on the same k-points, another state, with opposed spins and no net moment, has a gap that is 0.10 eV wider."]}, "run_times": {"this_property": ["r²SCAN+rVV10 single point with electric field gradients (6 atoms, 160 k-points, spin-polarised): 24 s on 16 vCPUs (AMD EPYC).", "r²SCAN+rVV10 single point (6 atoms, 160 k-points, spin-polarised): 26 s on 16 vCPUs (AMD EPYC).", "Together these used 13 vCPU-minutes."]}}